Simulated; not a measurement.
{"material": "amorphous Ga₃₈Bi₃₆Te₂₆ oxide", "family": "optical oxide films and glasses", "design": {"base": "Te", "second": "Ga", "second_percent": 38, "third": "Bi", "third_percent": 36, "fourth": null, "fourth_percent": 0}, "nominal_atomic_percent": {"Bi": 13.69, "Ga": 14.45, "O": 61.98, "Te": 9.89}, "method": "One cell of this glass, which learned potentials quenched from the melt and DFT then relaxed. One cell's values scatter about the glass's. Springs kept the hot anions from pairing. So fast a quench leaves more disorder than a real glass has, and the composition may really crystallise or unmix. VASP then calculated the cells in r²SCAN+rVV10 at one k-point, without spin. A cell counts as relaxed if no force is over 0.15 eV/Å. A learned potential proposes how the ions follow a strain or a field, and directions in which it slides are pinned. That can leave one cell's modulus a fifth too high. The moduli are Voigt's averages, an upper bound. Neighbours are counted within 1.32 times the cation's usual distance to its three nearest anions, and their means are over the cations. The mean bond length averages each kind of bond's median. The formation energy is from the elements' crystals and molecules, whose runs had their own cutoff and k-meshes, with no correction. The electrons' responses are plain r²SCAN's. ε∞ and the Born charges are from our DFT code, by perturbation theory on a 3×3×3 mesh, and the ions' part of κ from its r²SCAN+rVV10 forces at one k-point. For the charges and the ions' part, our DFT code first relaxed each cell's atoms and volume again, in r²SCAN+rVV10. ε∞, the other values and any relaxed structure shown are of the cells as VASP had relaxed them. The spectrum is VASP's, of independent electrons on a 2×2×2 mesh, with the empty bands raised by HSE06's shift. Tauc's line is fitted where α is 30,000 to 200,000 per cm, and no gap is given where it ends well below the cells' lowest transitions. The index is at 633 nm, from our DFT code's ε∞, with that spectrum's dispersion.", "check_against_measurements": {"summary": "Against measurements on dense films and bulk glasses of oxides and oxynitrides, this method's mean error, and its root-mean-square error in a change, were: density 1% low and 5% (45 cases); Young's modulus 18% low and 21% (29 cases); index 1% high and 3% (34 cases); dielectric constant κ 3% low and 37% (76 cases); Tauc gap 13% low and 23% (31 cases, and 1 with no value). Over amorphous materials of all sorts, they were 1% high and 2% for 50 bond lengths, and 1% high and 13% for 53 coordination numbers. No formation energy or thermal conductivity was compared. Those cases had ε∞, the Born charges and the forces from VASP, so the index and κ with our DFT code's haven't been compared with measurements.", "properties": {"density": {"bar": "met", "least_change_taken_as_resolved": "12%"}, "Young's modulus": {"bar": "missed, with an error in a change of 21% (23% among films), against a bar of 11% and 64% for predicting no change", "least_change_taken_as_resolved": "26%"}, "refractive index": {"bar": "missed, with an error in a change of 4.1% among films, against a bar of 3.5% and 19% for predicting no change", "least_change_taken_as_resolved": "7%"}, "dielectric constant κ": {"bar": "missed, with an error in a change of 37% (45% among films), against a bar of 15% and 90% for predicting no change", "least_change_taken_as_resolved": "57%"}, "Tauc gap": {"bar": "missed, with an error in a change of 23%, against a bar of 9% and 39% for predicting no change", "least_change_taken_as_resolved": "26%"}, "mean bond length": {"bar": "missed, with an error in a change of 2.7% among films, against a bar of 2% and 22% for predicting no change", "least_change_taken_as_resolved": "4%"}, "mean coordination number": {"bar": "missed, with an error in a change of 13% (15% among films), against a bar of 10% and 69% for predicting no change", "least_change_taken_as_resolved": "17%"}}}, "atoms_in_the_cell": {"Bi": 13, "Ga": 15, "O": 62, "Te": 10}, "density_g_per_cm3": 6.716, "youngs_modulus_gpa": 67.836, "mean_coordination": 4.868, "mean_bond_length_angstrom": 2.104, "formation_energy_ev_per_atom": -1.51, "static_dielectric_constant": 21.906, "refractive_index": 2.208, "tauc_gap_ev": 3.636, "bulk_modulus_gpa": 57.072, "shear_modulus_gpa": 26.053, "electronic_dielectric_constant": 4.603, "hse06_gap_between_levels_at_gamma_ev": 3.708, "failures": [], "structure_from_the_learned_potential": {"cubic_cell_side_angstrom": 11.426, "positions_angstrom": {"Bi": [[8.456, 0.507, 5.971], [9.787, 5.179, 4.117], [6.294, 0.979, 9.615], [1.487, 7.43, 6.024], [4.803, 6.434, 10.887], [2.979, 10.102, 0.684], [2.342, 2.706, 4.45], [5.648, 0.959, 3.193], [9.801, 2.585, 9.54], [0.665, 1.899, 0.865], [1.826, 0.918, 9.11], [1.79, 4.342, 9.787], [9.783, 10.458, 9.586]], "Ga": [[5.779, 8.485, 2.934], [7.531, 4.849, 10.209], [10.568, 1.337, 3.408], [7.696, 3.899, 1.55], [7.427, 6.817, 1.476], [8.446, 0.863, 1.076], [10.326, 5.073, 0.634], [4.311, 9.908, 4.894], [8.45, 7.393, 9.647], [10.63, 2.759, 6.448], [4.874, 0.87, 6.399], [9.993, 8.309, 0.618], [8.828, 9.714, 3.185], [10.34, 5.312, 7.814], [5.299, 3.734, 8.327]], "O": [[8.95, 7.014, 4.801], [5.561, 7.343, 1.511], [2.979, 0.588, 7.018], [2.018, 7.872, 8.257], [7.595, 8.354, 2.676], [6.656, 6.469, 9.712], [11.199, 3.616, 8.152], [1.991, 10.64, 10.286], [8.945, 5.65, 9.037], [5.094, 1.884, 7.941], [5.291, 4.446, 6.636], [10.577, 10.934, 3.49], [6.873, 3.394, 9.29], [11.039, 6.78, 0.245], [8.84, 4.066, 11.414], [8.616, 9.611, 5.04], [10.874, 6.693, 6.68], [5.403, 10.347, 9.152], [5.292, 10.465, 6.422], [9.654, 4.364, 6.253], [7.863, 9.128, 9.298], [4.794, 8.082, 8.036], [10.191, 10.03, 0.125], [11.38, 3.769, 11.042], [0.071, 4.749, 2.104], [7.983, 11.181, 2.456], [10.277, 8.138, 9.478], [10.33, 8.709, 2.423], [4.03, 0.507, 4.7], [9.747, 2.059, 4.831], [6.612, 5.136, 0.599], [4.778, 10.033, 3.052], [5.258, 3.132, 3.855], [6.068, 5.634, 4.448], [7.404, 11.322, 7.897], [5.157, 8.16, 4.7], [11.274, 1.102, 10.065], [1.235, 11.1, 1.749], [3.493, 6.281, 5.741], [7.07, 2.155, 1.286], [4.229, 4.531, 9.589], [3.846, 1.605, 1.973], [7.933, 3.888, 3.428], [4.102, 1.44, 10.662], [10.025, 1.765, 1.656], [11.243, 9.007, 5.636], [2.623, 9.549, 5.71], [6.515, 1.422, 5.46], [0.951, 2.139, 6.009], [2.146, 6.126, 10.831], [1.662, 4.708, 4.241], [0.362, 5.916, 9.055], [8.403, 7.575, 0.089], [0.826, 2.097, 3.122], [8.483, 0.603, 10.661], [3.655, 8.521, 10.476], [1.589, 8.609, 1.399], [2.537, 3.485, 0.48], [0.736, 10.988, 7.716], [0.69, 7.061, 3.681], [8.931, 5.707, 1.982], [9.61, 1.555, 7.486]], "Te": [[3.406, 9.205, 8.698], [9.571, 8.222, 6.133], [5.29, 6.556, 5.995], [1.57, 5.775, 2.656], [0.614, 9.628, 2.875], [0.766, 7.457, 10.111], [4.301, 2.784, 0.548], [1.531, 11.248, 6.024], [6.529, 9.517, 7.814], [6.621, 3.801, 4.977]]}}, "structure_relaxed_by_dft": {"cubic_cell_side_angstrom": 11.424, "positions_angstrom": {"Bi": [[8.437, 0.514, 5.954], [9.755, 5.13, 4.114], [6.293, 1.018, 9.621], [1.479, 7.422, 6.04], [4.798, 6.43, 10.89], [3.009, 10.091, 0.687], [2.371, 2.671, 4.421], [5.638, 0.962, 3.198], [9.8, 2.586, 9.541], [0.668, 1.826, 0.835], [1.833, 0.913, 9.084], [1.782, 4.334, 9.807], [9.775, 10.48, 9.58]], "Ga": [[5.812, 8.51, 2.932], [7.527, 4.862, 10.191], [10.568, 1.326, 3.392], [7.675, 3.887, 1.528], [7.43, 6.817, 1.482], [8.436, 0.864, 1.063], [10.332, 5.063, 0.641], [4.305, 9.899, 4.904], [8.438, 7.41, 9.641], [10.655, 2.744, 6.444], [4.851, 0.873, 6.406], [9.986, 8.328, 0.59], [8.881, 9.739, 3.182], [10.343, 5.303, 7.82], [5.28, 3.751, 8.319]], "O": [[8.957, 7.005, 4.797], [5.569, 7.348, 1.521], [2.962, 0.543, 7.02], [2.041, 7.846, 8.292], [7.634, 8.38, 2.662], [6.639, 6.485, 9.687], [11.231, 3.605, 8.149], [2.01, 10.638, 10.286], [8.943, 5.657, 9.04], [5.05, 1.901, 7.943], [5.263, 4.472, 6.623], [10.589, 10.916, 3.475], [6.858, 3.391, 9.282], [11.029, 6.779, 0.233], [8.841, 4.051, 11.394], [8.65, 9.615, 5.05], [10.853, 6.696, 6.687], [5.385, 10.37, 9.148], [5.304, 10.474, 6.412], [9.662, 4.347, 6.267], [7.845, 9.16, 9.315], [4.792, 8.114, 8.017], [10.131, 10.084, 0.159], [11.387, 3.752, 11.057], [0.067, 4.822, 2.147], [7.985, 11.213, 2.485], [10.271, 8.162, 9.517], [10.372, 8.692, 2.41], [3.988, 0.517, 4.699], [9.759, 2.064, 4.823], [6.597, 5.137, 0.57], [4.789, 10.058, 3.055], [5.225, 3.143, 3.851], [6.06, 5.638, 4.429], [7.395, 11.337, 7.893], [5.205, 8.176, 4.704], [11.268, 1.079, 10.05], [1.224, 11.055, 1.713], [3.515, 6.327, 5.669], [7.023, 2.14, 1.246], [4.223, 4.544, 9.601], [3.818, 1.613, 1.986], [7.888, 3.855, 3.424], [4.13, 1.444, 10.692], [10.015, 1.775, 1.638], [11.243, 8.99, 5.628], [2.617, 9.524, 5.726], [6.477, 1.443, 5.452], [0.975, 2.104, 5.993], [2.136, 6.135, 10.86], [1.628, 4.683, 4.268], [0.353, 5.919, 9.08], [8.394, 7.564, 0.088], [0.835, 2.072, 3.084], [8.483, 0.654, 10.634], [3.672, 8.524, 10.472], [1.651, 8.58, 1.437], [2.518, 3.444, 0.468], [0.738, 10.945, 7.72], [0.77, 7.078, 3.725], [8.912, 5.665, 1.973], [9.622, 1.531, 7.482]], "Te": [[3.398, 9.198, 8.706], [9.571, 8.206, 6.125], [5.302, 6.57, 5.968], [1.6, 5.762, 2.711], [0.641, 9.598, 2.867], [0.772, 7.445, 10.133], [4.288, 2.785, 0.573], [1.522, 11.21, 6.028], [6.521, 9.541, 7.837], [6.584, 3.807, 4.963]]}}, "run_times": ["r²SCAN response to a field in our DFT code, 8 runs (100 atoms): 32 to 45 s each on one H100.", "r²SCAN+rVV10 relaxation in our DFT code, 4 runs (100 atoms): 69 to 142 s each on 8 vCPUs (AMD EPYC, Intel Xeon).", "r²SCAN+rVV10 force constants in our DFT code, along moves proposed by the learned potential PET-MAD-S 1.6, 4 runs (100 atoms): 296 to 571 s each on 8 vCPUs (AMD EPYC, Intel Xeon)."]}